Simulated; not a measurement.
{"material": "amorphous Ti₀.₈Nb₀.₂O₂.₁ on GaN", "family": "amorphous insulators on GaN and silicon carbide", "design": {"channel": "GaN", "host": "Ti", "guest": "Nb", "share": 0.2, "nitrogen": 0}, "what": "one periodic stack of amorphous Ti₀.₈Nb₀.₂O₂.₁ and GaN(0001), with two interfaces", "formula": "Ga120Nb6Ti24H18N120O72", "method": "Quenched from the melt with the learned potential PET-MAD, and partly relaxed in r²SCAN with the channel's inner planes held. The barriers use this stack's line-up, HSE06 edges for the channel, and dielectric-dependent PBE0 edges for the vibrating glass. The channel is two mirrored halves, whose backs are capped with hydrogen and face each other across a gap.", "check_against_measurements": {"summary": "Barriers for holes were compared with 18 photoemission values from three groups, mostly of simple oxides on GaN. A change of insulator within one group's values was 0.63 eV off, against 1.03 eV for predicting no change, but among the metal oxides alone it was hardly better than predicting no change. Barriers for electrons failed the same check (1.6 eV off, no better than no change), and oxynitrides, the interface's own dipole and the other properties are unchecked.", "properties": {"barrier for holes": {"bar": "missed, with an error in a change of 0.63 eV, where 0.5 was allowed and predicting no change gives 1.03", "least_change_taken_as_resolved": "0.65 eV"}}, "failed": {"barrier for electrons": "an error in a change of 1.63 eV, against a bar of 0.50 and 1.60 for predicting no change"}}, "known_limit": "Against 12 measured cases on GaN and SiC, ten of this method's conduction edges were within about 0.8 eV, as often high as low. MgO's was about 3 eV too low, and that of an oxide of Al and Ti 1.5 eV too high. So a change in the barrier for electrons between insulators was no better than predicting none.", "caveats": ["By our own rule, a cell is partly crystallised if its cations' strongest Bragg peak is over half a perfect crystal's. Glassy ones have 0.15 to 0.4 of it, and some lie between.", "The hybrid's gaps of these glasses can miss those of real films by about 2 eV either way. Silica's is 9.9 eV against a measured 8.9 (Afanas'ev and Stesmans, 2000), and MgO's barriers on GaN are 2.3 eV for holes and 0.1 for electrons, against a measured 1.2 and 2.8 (Supardan and colleagues, 2019)."], "against_photoemission": "This very pair wasn't compared. In the check's TiO₂ on GaN, the insulator's conduction edge over the channel's valence edge is 0.53 eV above one group's measured value, and the barrier for holes is 0.34 eV above one group's measured value. This design may miss by another amount.", "quench_ps": 13.8, "partly_crystallised": false, "strongest_bragg_peak_of_the_cations": 0.305, "barriers_ev": {"electrons": 0.566, "holes": 0.955}, "r2scan_gap_at_one_k_point_ev": 2.307, "largest_force_left_ev_angstrom": 0.07, "structure_from_learned_potential": {"lattice_angstrom": [[9.567, 5.524, 0.0], [-9.567, 5.524, 0.0], [0.0, 0.0, 46.122]], "sites_fractional": [["Ga", 0.9948, 0.494, 0.6095], ["Ga", 0.1697, 0.8341, 0.6086], ["Ga", 0.0014, 0.0023, 0.6073], ["Ga", 0.1669, 0.3345, 0.6085], ["Ga", 0.3318, 0.6633, 0.6073], ["Ga", 0.3317, 0.1675, 0.6082], ["Ga", 0.4994, 0.4985, 0.6085], ["Ga", 0.6665, 0.8332, 0.6084], ["Ga", 0.5011, 0.0005, 0.6072], ["Ga", 0.6635, 0.332, 0.608], ["Ga", 0.8335, 0.6637, 0.6086], ["Ga", 0.8334, 0.1651, 0.6093], ["N", 0.1619, 0.6613, 0.595], ["N", 0.3349, 0.0026, 0.5941], ["N", 0.1675, 0.1698, 0.5935], ["N", 0.334, 0.4991, 0.594], ["N", 0.4989, 0.831, 0.5938], ["N", 0.4988, 0.3335, 0.5939], ["N", 0.6668, 0.6662, 0.5954], ["N", 0.8329, 0.9996, 0.5943], ["N", 0.6685, 0.1676, 0.5947], ["N", 0.8319, 0.4969, 0.5941], ["N", 0.001, 0.8326, 0.5954], ["N", 0.9986, 0.3305, 0.5948], ["Ga", 0.1655, 0.6655, 0.5524], ["Ga", 0.3336, 0.0007, 0.552], ["Ga", 0.1673, 0.1677, 0.5519], ["Ga", 0.3334, 0.4995, 0.552], ["Ga", 0.5, 0.8329, 0.5519], ["Ga", 0.4997, 0.3333, 0.552], ["Ga", 0.6666, 0.6665, 0.5525], ["Ga", 0.8333, 0.0004, 0.5522], ["Ga", 0.6674, 0.1671, 0.5523], ["Ga", 0.8334, 0.4994, 0.5521], ["Ga", 0.0003, 0.8331, 0.5525], ["Ga", 0.9998, 0.3329, 0.5525], ["N", 0.0, 0.5, 0.5381], ["N", 0.1667, 0.8333, 0.5381], ["N", 0.0, 0.0, 0.5381], ["N", 0.1667, 0.3333, 0.5381], ["N", 0.3333, 0.6667, 0.5381], ["N", 0.3333, 0.1667, 0.5381], ["N", 0.5, 0.5, 0.5381], ["N", 0.6667, 0.8333, 0.5381], ["N", 0.5, 0.0, 0.5381], ["N", 0.6667, 0.3333, 0.5381], ["N", 0.8333, 0.6667, 0.5381], ["N", 0.8333, 0.1667, 0.5381], ["Ga", 0.0, 0.5, 0.4957], ["Ga", 0.1667, 0.8333, 0.4957], ["Ga", 0.0, 0.0, 0.4957], ["Ga", 0.1667, 0.3333, 0.4957], ["Ga", 0.3333, 0.6667, 0.4957], ["Ga", 0.3333, 0.1667, 0.4957], ["Ga", 0.5, 0.5, 0.4957], ["Ga", 0.6667, 0.8333, 0.4957], ["Ga", 0.5, 0.0, 0.4957], ["Ga", 0.6667, 0.3333, 0.4957], ["Ga", 0.8333, 0.6667, 0.4957], ["Ga", 0.8333, 0.1667, 0.4957], ["N", 0.1667, 0.6667, 0.4818], ["N", 0.3333, 1.0, 0.4818], ["N", 0.1667, 0.1667, 0.4818], ["N", 0.3333, 0.5, 0.4818], ["N", 0.5, 0.8333, 0.4818], ["N", 0.5, 0.3333, 0.4818], ["N", 0.6667, 0.6667, 0.4818], ["N", 0.8333, 1.0, 0.4818], ["N", 0.6667, 0.1667, 0.4818], ["N", 0.8333, 0.5, 0.4818], ["N", 0.0, 0.8333, 0.4818], ["N", 1.0, 0.3333, 0.4818], ["Ga", 0.1667, 0.6667, 0.4394], ["Ga", 0.3333, 1.0, 0.4394], ["Ga", 0.1667, 0.1667, 0.4394], ["Ga", 0.3333, 0.5, 0.4394], ["Ga", 0.5, 0.8333, 0.4394], ["Ga", 0.5, 0.3333, 0.4394], ["Ga", 0.6667, 0.6667, 0.4394], ["Ga", 0.8333, 1.0, 0.4394], ["Ga", 0.6667, 0.1667, 0.4394], ["Ga", 0.8333, 0.5, 0.4394], ["Ga", 0.0, 0.8333, 0.4394], ["Ga", 1.0, 0.3333, 0.4394], ["N", 0.0, 0.5, 0.4255], ["N", 0.1667, 0.8333, 0.4255], ["N", 0.0, 0.0, 0.4255], ["N", 0.1667, 0.3333, 0.4255], ["N", 0.3333, 0.6667, 0.4255], ["N", 0.3333, 0.1667, 0.4255], ["N", 0.5, 0.5, 0.4255], ["N", 0.6667, 0.8333, 0.4255], ["N", 0.5, 0.0, 0.4255], ["N", 0.6667, 0.3333, 0.4255], ["N", 0.8333, 0.6667, 0.4255], ["N", 0.8333, 0.1667, 0.4255], ["Ga", 0.0, 0.5, 0.3831], ["Ga", 0.1667, 0.8333, 0.3831], ["Ga", 0.0, 0.0, 0.3831], ["Ga", 0.1667, 0.3333, 0.3831], ["Ga", 0.3333, 0.6667, 0.3831], ["Ga", 0.3333, 0.1667, 0.3831], ["Ga", 0.5, 0.5, 0.3831], ["Ga", 0.6667, 0.8333, 0.3831], ["Ga", 0.5, 0.0, 0.3831], ["Ga", 0.6667, 0.3333, 0.3831], ["Ga", 0.8333, 0.6667, 0.3831], ["Ga", 0.8333, 0.1667, 0.3831], ["N", 0.1667, 0.6667, 0.3692], ["N", 0.3333, 1.0, 0.3692], ["N", 0.1667, 0.1667, 0.3692], ["N", 0.3333, 0.5, 0.3692], ["N", 0.5, 0.8333, 0.3692], ["N", 0.5, 0.3333, 0.3692], ["N", 0.6667, 0.6667, 0.3692], ["N", 0.8333, 1.0, 0.3692], ["N", 0.6667, 0.1667, 0.3692], ["N", 0.8333, 0.5, 0.3692], ["N", 0.0, 0.8333, 0.3692], ["N", 1.0, 0.3333, 0.3692], ["H", 0.3333, 1.0, 0.3471], ["H", 0.1667, 0.1667, 0.3471], ["H", 0.3333, 0.5, 0.3471], ["H", 0.5, 0.8333, 0.3471], ["H", 0.6667, 0.6667, 0.3471], ["H", 0.6667, 0.1667, 0.3471], ["H", 0.8333, 0.5, 0.3471], ["H", 0.0, 0.8333, 0.3471], ["H", 1.0, 0.3333, 0.3471], ["Ga", 0.0021, 0.4983, 0.9994], ["Ga", 0.1684, 0.835, 0.0003], ["Ga", 0.9992, 0.0029, 0.9993], ["Ga", 0.1663, 0.3328, 0.0007], ["Ga", 0.3371, 0.6682, 0.0003], ["Ga", 0.335, 0.1711, 0.0021], ["Ga", 0.5017, 0.5021, 0.0011], ["Ga", 0.6706, 0.8375, 0.0009], ["Ga", 0.5004, 0.0021, 0.0001], ["Ga", 0.6633, 0.3319, 0.0002], ["Ga", 0.8327, 0.6624, 0.0008], ["Ga", 0.8365, 0.1698, 0.9998], ["N", 0.1686, 0.6676, 0.0133], ["N", 0.3333, 0.0024, 0.0141], ["N", 0.1646, 0.165, 0.0146], ["N", 0.3341, 0.5008, 0.0137], ["N", 0.5029, 0.8358, 0.0142], ["N", 0.5007, 0.3369, 0.0156], ["N", 0.6692, 0.6685, 0.014], ["N", 0.8354, 0.0034, 0.0142], ["N", 0.6677, 0.1672, 0.0133], ["N", 0.8342, 0.4968, 0.0136], ["N", 0.9989, 0.8336, 0.0126], ["N", 0.0015, 0.3344, 0.015], ["Ga", 0.1668, 0.6663, 0.0559], ["Ga", 0.3335, 0.0003, 0.0564], ["Ga", 0.166, 0.1663, 0.0565], ["Ga", 0.3332, 0.4999, 0.0562], ["Ga", 0.5005, 0.8338, 0.0563], ["Ga", 0.5004, 0.334, 0.057], ["Ga", 0.6671, 0.6669, 0.0564], ["Ga", 0.8341, 0.001, 0.0563], ["Ga", 0.6671, 0.1667, 0.0559], ["Ga", 0.8337, 0.499, 0.0561], ["Ga", 0.0, 0.8339, 0.0558], ["Ga", 0.0001, 0.3334, 0.0565], ["N", 0.0, 0.5, 0.0702], ["N", 0.1667, 0.8333, 0.0702], ["N", 0.0, 0.0, 0.0702], ["N", 0.1667, 0.3333, 0.0702], ["N", 0.3333, 0.6667, 0.0702], ["N", 0.3333, 0.1667, 0.0702], ["N", 0.5, 0.5, 0.0702], ["N", 0.6667, 0.8333, 0.0702], ["N", 0.5, 0.0, 0.0702], ["N", 0.6667, 0.3333, 0.0702], ["N", 0.8333, 0.6667, 0.0702], ["N", 0.8333, 0.1667, 0.0702], ["Ga", 0.0, 0.5, 0.1126], ["Ga", 0.1667, 0.8333, 0.1126], ["Ga", 0.0, 0.0, 0.1126], ["Ga", 0.1667, 0.3333, 0.1126], ["Ga", 0.3333, 0.6667, 0.1126], ["Ga", 0.3333, 0.1667, 0.1126], ["Ga", 0.5, 0.5, 0.1126], ["Ga", 0.6667, 0.8333, 0.1126], ["Ga", 0.5, 0.0, 0.1126], ["Ga", 0.6667, 0.3333, 0.1126], ["Ga", 0.8333, 0.6667, 0.1126], ["Ga", 0.8333, 0.1667, 0.1126], ["N", 0.1667, 0.6667, 0.1265], ["N", 0.3333, 1.0, 0.1265], ["N", 0.1667, 0.1667, 0.1265], ["N", 0.3333, 0.5, 0.1265], ["N", 0.5, 0.8333, 0.1265], ["N", 0.5, 0.3333, 0.1265], ["N", 0.6667, 0.6667, 0.1265], ["N", 0.8333, 1.0, 0.1265], ["N", 0.6667, 0.1667, 0.1265], ["N", 0.8333, 0.5, 0.1265], ["N", 0.0, 0.8333, 0.1265], ["N", 1.0, 0.3333, 0.1265], ["Ga", 0.1667, 0.6667, 0.1689], ["Ga", 0.3333, 1.0, 0.1689], ["Ga", 0.1667, 0.1667, 0.1689], ["Ga", 0.3333, 0.5, 0.1689], ["Ga", 0.5, 0.8333, 0.1689], ["Ga", 0.5, 0.3333, 0.1689], ["Ga", 0.6667, 0.6667, 0.1689], ["Ga", 0.8333, 1.0, 0.1689], ["Ga", 0.6667, 0.1667, 0.1689], ["Ga", 0.8333, 0.5, 0.1689], ["Ga", 0.0, 0.8333, 0.1689], ["Ga", 1.0, 0.3333, 0.1689], ["N", 0.0, 0.5, 0.1828], ["N", 0.1667, 0.8333, 0.1828], ["N", 0.0, 0.0, 0.1828], ["N", 0.1667, 0.3333, 0.1828], ["N", 0.3333, 0.6667, 0.1828], ["N", 0.3333, 0.1667, 0.1828], ["N", 0.5, 0.5, 0.1828], ["N", 0.6667, 0.8333, 0.1828], ["N", 0.5, 0.0, 0.1828], ["N", 0.6667, 0.3333, 0.1828], ["N", 0.8333, 0.6667, 0.1828], ["N", 0.8333, 0.1667, 0.1828], ["Ga", 0.0, 0.5, 0.2252], ["Ga", 0.1667, 0.8333, 0.2252], ["Ga", 0.0, 0.0, 0.2252], ["Ga", 0.1667, 0.3333, 0.2252], ["Ga", 0.3333, 0.6667, 0.2252], ["Ga", 0.3333, 0.1667, 0.2252], ["Ga", 0.5, 0.5, 0.2252], ["Ga", 0.6667, 0.8333, 0.2252], ["Ga", 0.5, 0.0, 0.2252], ["Ga", 0.6667, 0.3333, 0.2252], ["Ga", 0.8333, 0.6667, 0.2252], ["Ga", 0.8333, 0.1667, 0.2252], ["N", 0.1667, 0.6667, 0.2391], ["N", 0.3333, 1.0, 0.2391], ["N", 0.1667, 0.1667, 0.2391], ["N", 0.3333, 0.5, 0.2391], ["N", 0.5, 0.8333, 0.2391], ["N", 0.5, 0.3333, 0.2391], ["N", 0.6667, 0.6667, 0.2391], ["N", 0.8333, 1.0, 0.2391], ["N", 0.6667, 0.1667, 0.2391], ["N", 0.8333, 0.5, 0.2391], ["N", 0.0, 0.8333, 0.2391], ["N", 1.0, 0.3333, 0.2391], ["H", 0.3333, 1.0, 0.2612], ["H", 0.1667, 0.1667, 0.2612], ["H", 0.3333, 0.5, 0.2612], ["H", 0.5, 0.8333, 0.2612], ["H", 0.6667, 0.6667, 0.2612], ["H", 0.6667, 0.1667, 0.2612], ["H", 0.8333, 0.5, 0.2612], ["H", 0.0, 0.8333, 0.2612], ["H", 1.0, 0.3333, 0.2612], ["O", 0.2222, 0.8428, 0.6464], ["O", 0.1024, 0.7866, 0.7407], ["O", 0.0417, 0.5728, 0.8492], ["Ti", 0.1843, 0.1746, 0.9373], ["Ti", 0.8087, 0.4969, 0.6712], ["Ti", 0.3496, 0.8192, 0.6648], ["O", 0.3504, 0.4237, 0.8569], ["O", 0.2688, 0.0326, 0.7572], ["O", 0.61, 0.3189, 0.9621], ["O", 0.8273, 0.2962, 0.7885], ["O", 0.8854, 0.2929, 0.9033], ["O", 0.1561, 0.4971, 0.9021], ["O", 0.6946, 0.844, 0.9611], ["O", 0.2981, 0.713, 0.8591], ["O", 0.5176, 0.9839, 0.6467], ["O", 0.9978, 0.016, 0.9582], ["Ti", 0.6732, 0.9864, 0.6686], ["Ti", 0.5029, 0.3618, 0.9411], ["O", 0.0135, 0.4765, 0.96], ["O", 0.5121, 0.5143, 0.9602], ["O", 0.5112, 0.8849, 0.693], ["Ti", 0.1204, 0.8491, 0.9249], ["O", 0.7759, 0.0034, 0.781], ["Ti", 0.088, 0.6171, 0.7193], ["O", 0.6575, 0.2157, 0.7442], ["Nb", 0.2001, 0.6493, 0.8258], ["Ti", 0.5, 0.3315, 0.6736], ["O", 0.3242, 0.3329, 0.691], ["Ti", 0.3374, 0.4863, 0.671], ["O", 0.3273, 0.1882, 0.6479], ["Ti", 0.1616, 0.1445, 0.6708], ["O", 0.4784, 0.4852, 0.6493], ["O", 0.97, 0.5019, 0.749], ["O", 0.3329, 0.2131, 0.9632], ["Ti", 0.1159, 0.3002, 0.7271], ["O", 0.6473, 0.4527, 0.9123], ["Ti", 0.5216, 0.6819, 0.933], ["O", 0.8624, 0.1893, 0.9603], ["O", 0.3385, 0.3021, 0.9137], ["Ti", 0.1357, 0.6288, 0.8865], ["O", 0.1151, 0.1287, 0.7451], ["O", 0.1136, 0.4484, 0.705], ["Nb", 0.8631, 0.1675, 0.8036], ["O", 0.4587, 0.2874, 0.7531], ["O", 0.6837, 0.8591, 0.6483], ["Ti", 0.9998, 0.3296, 0.9408], ["Nb", 0.9212, 0.1813, 0.881], ["O", 0.8268, 0.1581, 0.6506], ["O", 0.7691, 0.0181, 0.7054], ["Ti", 0.8504, 0.3232, 0.7438], ["O", 0.9511, 0.4474, 0.6491], ["O", 0.1754, 0.8285, 0.9603], ["O", 0.3406, 0.6604, 0.6479], ["O", 0.8192, 0.137, 0.8448], ["Ti", 0.4218, 0.7507, 0.7223], ["O", 0.2987, 0.2667, 0.8056], ["O", 0.168, 0.3604, 0.6489], ["O", 0.8433, 0.3197, 0.6999], ["O", 0.2582, 0.7428, 0.6992], ["O", 0.8951, 0.8747, 0.7378], ["O", 0.0482, 0.2322, 0.8054], ["O", 0.4061, 0.6053, 0.7024], ["O", 0.0823, 0.232, 0.912], ["Ti", 0.2663, 0.3977, 0.8914], ["Ti", 0.2633, 0.8431, 0.7626], ["O", 0.6411, 0.3373, 0.6479], ["O", 0.3739, 0.6897, 0.9603], ["O", 0.9414, 0.8306, 0.9183], ["Nb", 0.8082, 0.6183, 0.9219], ["O", 0.9825, 0.638, 0.9063], ["O", 0.9438, 0.2257, 0.7461], ["O", 0.6495, 0.4563, 0.6936], ["Nb", 0.7739, 0.9441, 0.7408], ["Ti", 0.9656, 0.319, 0.6745], ["O", 0.1512, 0.3164, 0.961], ["O", 0.2334, 0.8018, 0.8019], ["O", 0.2646, 0.3817, 0.7521], ["O", 0.8294, 0.6295, 0.6475], ["O", 0.4369, 0.949, 0.7451], ["Ti", 0.2857, 0.2404, 0.7664], ["O", 0.248, 0.8047, 0.9074], ["O", 0.2715, 0.6874, 0.7507], ["O", 0.0434, 0.1991, 0.6923], ["Ti", 0.8366, 0.9103, 0.9332], ["O", 0.9608, 0.6069, 0.6956], ["O", 0.8298, 0.6276, 0.9608], ["Ti", 0.3841, 0.8391, 0.9387], ["O", 0.5956, 0.7986, 0.742], ["O", 0.6981, 0.7151, 0.9178], ["Nb", 0.4724, 0.14, 0.7358], ["O", 0.4617, 0.1692, 0.6971], ["O", 0.1461, 0.0066, 0.6969], ["Ti", 0.2236, 0.3503, 0.8267], ["O", 0.098, 0.2853, 0.8605], ["O", 0.4113, 0.5584, 0.9081], ["O", 0.1955, 0.0306, 0.9189], ["O", 0.2382, 0.5143, 0.8119], ["O", 0.4737, 0.988, 0.9608], ["Ti", 0.0914, 0.9549, 0.7325], ["O", 0.8352, 0.009, 0.9019], ["O", 0.0331, 0.0378, 0.6459], ["O", 0.5158, 0.8328, 0.9178]]}, "structure_after_r2scan": {"lattice_angstrom": [[9.567, 5.524, 0.0], [-9.567, 5.524, 0.0], [0.0, 0.0, 46.122]], "sites_fractional": [["Ga", 0.9936, 0.493, 0.6099], ["Ga", 0.1693, 0.8332, 0.6083], ["Ga", 0.0013, 0.0026, 0.6074], ["Ga", 0.1678, 0.3338, 0.6082], ["Ga", 0.3315, 0.6631, 0.607], ["Ga", 0.3315, 0.167, 0.608], ["Ga", 0.5001, 0.4987, 0.6079], ["Ga", 0.6661, 0.8332, 0.6083], ["Ga", 0.5003, 0.9996, 0.6072], ["Ga", 0.6633, 0.3317, 0.608], ["Ga", 0.8331, 0.664, 0.6083], ["Ga", 0.8324, 0.1644, 0.6098], ["N", 0.1611, 0.6602, 0.595], ["N", 0.3347, 0.0021, 0.5941], ["N", 0.1675, 0.169, 0.5933], ["N", 0.3342, 0.499, 0.5939], ["N", 0.4987, 0.8308, 0.5938], ["N", 0.4988, 0.3331, 0.5938], ["N", 0.667, 0.6669, 0.5951], ["N", 0.8326, 0.9998, 0.5944], ["N", 0.6681, 0.167, 0.5948], ["N", 0.8319, 0.4968, 0.5941], ["N", 0.0009, 0.8331, 0.5955], ["N", 0.9985, 0.33, 0.5953], ["Ga", 0.1652, 0.6652, 0.5525], ["Ga", 0.3337, 0.0008, 0.552], ["Ga", 0.1672, 0.1675, 0.5517], ["Ga", 0.3334, 0.4996, 0.5519], ["Ga", 0.5, 0.833, 0.5519], ["Ga", 0.4998, 0.3332, 0.5519], ["Ga", 0.6667, 0.6668, 0.5524], ["Ga", 0.8332, 0.0005, 0.5523], ["Ga", 0.6674, 0.1671, 0.5524], ["Ga", 0.8335, 0.4994, 0.5522], ["Ga", 0.0003, 0.8333, 0.5525], ["Ga", 0.9996, 0.3328, 0.5527], ["N", 0.0, 0.5, 0.5381], ["N", 0.1667, 0.8333, 0.5381], ["N", 0.0, 0.0, 0.5381], ["N", 0.1667, 0.3333, 0.5381], ["N", 0.3333, 0.6667, 0.5381], ["N", 0.3333, 0.1667, 0.5381], ["N", 0.5, 0.5, 0.5381], ["N", 0.6667, 0.8333, 0.5381], ["N", 0.5, 0.0, 0.5381], ["N", 0.6667, 0.3333, 0.5381], ["N", 0.8333, 0.6667, 0.5381], ["N", 0.8333, 0.1667, 0.5381], ["Ga", 0.0, 0.5, 0.4957], ["Ga", 0.1667, 0.8333, 0.4957], ["Ga", 0.0, 0.0, 0.4957], ["Ga", 0.1667, 0.3333, 0.4957], ["Ga", 0.3333, 0.6667, 0.4957], ["Ga", 0.3333, 0.1667, 0.4957], ["Ga", 0.5, 0.5, 0.4957], ["Ga", 0.6667, 0.8333, 0.4957], ["Ga", 0.5, 0.0, 0.4957], ["Ga", 0.6667, 0.3333, 0.4957], ["Ga", 0.8333, 0.6667, 0.4957], ["Ga", 0.8333, 0.1667, 0.4957], ["N", 0.1667, 0.6667, 0.4818], ["N", 0.3333, 1.0, 0.4818], ["N", 0.1667, 0.1667, 0.4818], ["N", 0.3333, 0.5, 0.4818], ["N", 0.5, 0.8333, 0.4818], ["N", 0.5, 0.3333, 0.4818], ["N", 0.6667, 0.6667, 0.4818], ["N", 0.8333, 1.0, 0.4818], ["N", 0.6667, 0.1667, 0.4818], ["N", 0.8333, 0.5, 0.4818], ["N", 0.0, 0.8333, 0.4818], ["N", 1.0, 0.3333, 0.4818], ["Ga", 0.1667, 0.6667, 0.4394], ["Ga", 0.3333, 1.0, 0.4394], ["Ga", 0.1667, 0.1667, 0.4394], ["Ga", 0.3333, 0.5, 0.4394], ["Ga", 0.5, 0.8333, 0.4394], ["Ga", 0.5, 0.3333, 0.4394], ["Ga", 0.6667, 0.6667, 0.4394], ["Ga", 0.8333, 1.0, 0.4394], ["Ga", 0.6667, 0.1667, 0.4394], ["Ga", 0.8333, 0.5, 0.4394], ["Ga", 0.0, 0.8333, 0.4394], ["Ga", 1.0, 0.3333, 0.4394], ["N", 0.0, 0.5, 0.4255], ["N", 0.1667, 0.8333, 0.4255], ["N", 0.0, 0.0, 0.4255], ["N", 0.1667, 0.3333, 0.4255], ["N", 0.3333, 0.6667, 0.4255], ["N", 0.3333, 0.1667, 0.4255], ["N", 0.5, 0.5, 0.4255], ["N", 0.6667, 0.8333, 0.4255], ["N", 0.5, 0.0, 0.4255], ["N", 0.6667, 0.3333, 0.4255], ["N", 0.8333, 0.6667, 0.4255], ["N", 0.8333, 0.1667, 0.4255], ["Ga", 0.0, 0.5, 0.3831], ["Ga", 0.1667, 0.8333, 0.3831], ["Ga", 0.0, 0.0, 0.3831], ["Ga", 0.1667, 0.3333, 0.3831], ["Ga", 0.3333, 0.6667, 0.3831], ["Ga", 0.3333, 0.1667, 0.3831], ["Ga", 0.5, 0.5, 0.3831], ["Ga", 0.6667, 0.8333, 0.3831], ["Ga", 0.5, 0.0, 0.3831], ["Ga", 0.6667, 0.3333, 0.3831], ["Ga", 0.8333, 0.6667, 0.3831], ["Ga", 0.8333, 0.1667, 0.3831], ["N", 0.1667, 0.6667, 0.3692], ["N", 0.3333, 1.0, 0.3692], ["N", 0.1667, 0.1667, 0.3692], ["N", 0.3333, 0.5, 0.3692], ["N", 0.5, 0.8333, 0.3692], ["N", 0.5, 0.3333, 0.3692], ["N", 0.6667, 0.6667, 0.3692], ["N", 0.8333, 1.0, 0.3692], ["N", 0.6667, 0.1667, 0.3692], ["N", 0.8333, 0.5, 0.3692], ["N", 0.0, 0.8333, 0.3692], ["N", 1.0, 0.3333, 0.3692], ["H", 0.3333, 1.0, 0.3471], ["H", 0.1667, 0.1667, 0.3471], ["H", 0.3333, 0.5, 0.3471], ["H", 0.5, 0.8333, 0.3471], ["H", 0.6667, 0.6667, 0.3471], ["H", 0.6667, 0.1667, 0.3471], ["H", 0.8333, 0.5, 0.3471], ["H", 0.0, 0.8333, 0.3471], ["H", 1.0, 0.3333, 0.3471], ["Ga", 0.0022, 0.4981, 0.9991], ["Ga", 0.1681, 0.835, 0.0002], ["Ga", 0.9992, 0.0027, 0.9991], ["Ga", 0.1659, 0.3325, 0.0006], ["Ga", 0.3369, 0.6685, 0.0002], ["Ga", 0.335, 0.1714, 0.0018], ["Ga", 0.5015, 0.5023, 0.0008], ["Ga", 0.6706, 0.8372, 0.0007], ["Ga", 0.5, 0.0017, 0.9999], ["Ga", 0.6629, 0.332, 1.0], ["Ga", 0.8327, 0.6627, 0.0005], ["Ga", 0.8361, 0.1696, 0.9997], ["N", 0.1686, 0.6675, 0.0132], ["N", 0.3334, 0.0026, 0.014], ["N", 0.1647, 0.1651, 0.0145], ["N", 0.3338, 0.5009, 0.0136], ["N", 0.5029, 0.8359, 0.0141], ["N", 0.5006, 0.3372, 0.0154], ["N", 0.6691, 0.6684, 0.0139], ["N", 0.8355, 0.0032, 0.0141], ["N", 0.6674, 0.1673, 0.0132], ["N", 0.8343, 0.497, 0.0133], ["N", 0.999, 0.8337, 0.0127], ["N", 0.0014, 0.3341, 0.0149], ["Ga", 0.1667, 0.6662, 0.0559], ["Ga", 0.3335, 0.0004, 0.0563], ["Ga", 0.1659, 0.1663, 0.0564], ["Ga", 0.3332, 0.4999, 0.0562], ["Ga", 0.5005, 0.8339, 0.0562], ["Ga", 0.5003, 0.3341, 0.0569], ["Ga", 0.667, 0.6669, 0.0563], ["Ga", 0.834, 0.0009, 0.0562], ["Ga", 0.667, 0.1668, 0.0558], ["Ga", 0.8336, 0.4991, 0.0559], ["Ga", 0.9999, 0.8338, 0.0558], ["Ga", 0.0001, 0.3334, 0.0564], ["N", 0.0, 0.5, 0.0702], ["N", 0.1667, 0.8333, 0.0702], ["N", 0.0, 0.0, 0.0702], ["N", 0.1667, 0.3333, 0.0702], ["N", 0.3333, 0.6667, 0.0702], ["N", 0.3333, 0.1667, 0.0702], ["N", 0.5, 0.5, 0.0702], ["N", 0.6667, 0.8333, 0.0702], ["N", 0.5, 0.0, 0.0702], ["N", 0.6667, 0.3333, 0.0702], ["N", 0.8333, 0.6667, 0.0702], ["N", 0.8333, 0.1667, 0.0702], ["Ga", 0.0, 0.5, 0.1126], ["Ga", 0.1667, 0.8333, 0.1126], ["Ga", 0.0, 0.0, 0.1126], ["Ga", 0.1667, 0.3333, 0.1126], ["Ga", 0.3333, 0.6667, 0.1126], ["Ga", 0.3333, 0.1667, 0.1126], ["Ga", 0.5, 0.5, 0.1126], ["Ga", 0.6667, 0.8333, 0.1126], ["Ga", 0.5, 0.0, 0.1126], ["Ga", 0.6667, 0.3333, 0.1126], ["Ga", 0.8333, 0.6667, 0.1126], ["Ga", 0.8333, 0.1667, 0.1126], ["N", 0.1667, 0.6667, 0.1265], ["N", 0.3333, 1.0, 0.1265], ["N", 0.1667, 0.1667, 0.1265], ["N", 0.3333, 0.5, 0.1265], ["N", 0.5, 0.8333, 0.1265], ["N", 0.5, 0.3333, 0.1265], ["N", 0.6667, 0.6667, 0.1265], ["N", 0.8333, 1.0, 0.1265], ["N", 0.6667, 0.1667, 0.1265], ["N", 0.8333, 0.5, 0.1265], ["N", 0.0, 0.8333, 0.1265], ["N", 1.0, 0.3333, 0.1265], ["Ga", 0.1667, 0.6667, 0.1689], ["Ga", 0.3333, 1.0, 0.1689], ["Ga", 0.1667, 0.1667, 0.1689], ["Ga", 0.3333, 0.5, 0.1689], ["Ga", 0.5, 0.8333, 0.1689], ["Ga", 0.5, 0.3333, 0.1689], ["Ga", 0.6667, 0.6667, 0.1689], ["Ga", 0.8333, 1.0, 0.1689], ["Ga", 0.6667, 0.1667, 0.1689], ["Ga", 0.8333, 0.5, 0.1689], ["Ga", 0.0, 0.8333, 0.1689], ["Ga", 1.0, 0.3333, 0.1689], ["N", 0.0, 0.5, 0.1828], ["N", 0.1667, 0.8333, 0.1828], ["N", 0.0, 0.0, 0.1828], ["N", 0.1667, 0.3333, 0.1828], ["N", 0.3333, 0.6667, 0.1828], ["N", 0.3333, 0.1667, 0.1828], ["N", 0.5, 0.5, 0.1828], ["N", 0.6667, 0.8333, 0.1828], ["N", 0.5, 0.0, 0.1828], ["N", 0.6667, 0.3333, 0.1828], ["N", 0.8333, 0.6667, 0.1828], ["N", 0.8333, 0.1667, 0.1828], ["Ga", 0.0, 0.5, 0.2252], ["Ga", 0.1667, 0.8333, 0.2252], ["Ga", 0.0, 0.0, 0.2252], ["Ga", 0.1667, 0.3333, 0.2252], ["Ga", 0.3333, 0.6667, 0.2252], ["Ga", 0.3333, 0.1667, 0.2252], ["Ga", 0.5, 0.5, 0.2252], ["Ga", 0.6667, 0.8333, 0.2252], ["Ga", 0.5, 0.0, 0.2252], ["Ga", 0.6667, 0.3333, 0.2252], ["Ga", 0.8333, 0.6667, 0.2252], ["Ga", 0.8333, 0.1667, 0.2252], ["N", 0.1667, 0.6667, 0.2391], ["N", 0.3333, 1.0, 0.2391], ["N", 0.1667, 0.1667, 0.2391], ["N", 0.3333, 0.5, 0.2391], ["N", 0.5, 0.8333, 0.2391], ["N", 0.5, 0.3333, 0.2391], ["N", 0.6667, 0.6667, 0.2391], ["N", 0.8333, 1.0, 0.2391], ["N", 0.6667, 0.1667, 0.2391], ["N", 0.8333, 0.5, 0.2391], ["N", 0.0, 0.8333, 0.2391], ["N", 1.0, 0.3333, 0.2391], ["H", 0.3333, 1.0, 0.2612], ["H", 0.1667, 0.1667, 0.2612], ["H", 0.3333, 0.5, 0.2612], ["H", 0.5, 0.8333, 0.2612], ["H", 0.6667, 0.6667, 0.2612], ["H", 0.6667, 0.1667, 0.2612], ["H", 0.8333, 0.5, 0.2612], ["H", 0.0, 0.8333, 0.2612], ["H", 1.0, 0.3333, 0.2612], ["O", 0.2183, 0.8391, 0.6462], ["O", 0.0992, 0.7933, 0.7402], ["O", 0.04, 0.5759, 0.8494], ["Ti", 0.1848, 0.175, 0.937], ["Ti", 0.8039, 0.4986, 0.671], ["Ti", 0.3445, 0.8148, 0.6648], ["O", 0.3468, 0.4245, 0.8568], ["O", 0.2655, 0.0374, 0.7569], ["O", 0.6114, 0.3208, 0.9619], ["O", 0.8254, 0.3018, 0.79], ["O", 0.8839, 0.2917, 0.9035], ["O", 0.155, 0.4966, 0.9013], ["O", 0.692, 0.8411, 0.961], ["O", 0.2966, 0.7139, 0.8593], ["O", 0.513, 0.9816, 0.6468], ["O", 0.9971, 0.0129, 0.9581], ["Ti", 0.6661, 0.9838, 0.6687], ["Ti", 0.5028, 0.3621, 0.9409], ["O", 0.0134, 0.474, 0.9598], ["O", 0.5099, 0.5135, 0.96], ["O", 0.5037, 0.8774, 0.693], ["Ti", 0.1184, 0.8488, 0.9249], ["O", 0.7648, 0.0047, 0.7809], ["Ti", 0.0782, 0.6193, 0.7199], ["O", 0.6479, 0.2173, 0.7464], ["Nb", 0.1982, 0.6523, 0.826], ["Ti", 0.4979, 0.326, 0.6736], ["O", 0.3323, 0.3344, 0.6902], ["Ti", 0.3428, 0.4851, 0.6697], ["O", 0.325, 0.1877, 0.6475], ["Ti", 0.1609, 0.1549, 0.67], ["O", 0.4845, 0.4881, 0.6484], ["O", 0.9523, 0.5085, 0.7494], ["O", 0.3332, 0.2114, 0.9629], ["Ti", 0.104, 0.3048, 0.7286], ["O", 0.645, 0.4538, 0.9121], ["Ti", 0.5199, 0.6812, 0.933], ["O", 0.8601, 0.1844, 0.9601], ["O", 0.3367, 0.3015, 0.9136], ["Ti", 0.1341, 0.6297, 0.8864], ["O", 0.1119, 0.1369, 0.7454], ["O", 0.0939, 0.4497, 0.7073], ["Nb", 0.8578, 0.1677, 0.8037], ["O", 0.4509, 0.2923, 0.7503], ["O", 0.6796, 0.8588, 0.6482], ["Ti", 0.9973, 0.3253, 0.9409], ["Nb", 0.9181, 0.1796, 0.881], ["O", 0.82, 0.1562, 0.6509], ["O", 0.7618, 0.0207, 0.7061], ["Ti", 0.8403, 0.3277, 0.7463], ["O", 0.9471, 0.4462, 0.6496], ["O", 0.1748, 0.8284, 0.9602], ["O", 0.3393, 0.6583, 0.6476], ["O", 0.8178, 0.1383, 0.8448], ["Ti", 0.4105, 0.7433, 0.7223], ["O", 0.2988, 0.2731, 0.805], ["O", 0.1773, 0.355, 0.6486], ["O", 0.8263, 0.3165, 0.7005], ["O", 0.2503, 0.7388, 0.699], ["O", 0.8919, 0.8813, 0.7375], ["O", 0.0429, 0.2308, 0.8054], ["O", 0.3926, 0.5974, 0.7025], ["O", 0.0806, 0.231, 0.9119], ["Ti", 0.2632, 0.3975, 0.8911], ["Ti", 0.2577, 0.8456, 0.7627], ["O", 0.6415, 0.3365, 0.6477], ["O", 0.3714, 0.689, 0.9601], ["O", 0.9398, 0.8302, 0.9168], ["Nb", 0.8063, 0.6192, 0.9214], ["O", 0.9812, 0.6378, 0.9063], ["O", 0.9333, 0.2285, 0.7479], ["O", 0.6459, 0.4554, 0.6933], ["Nb", 0.7636, 0.9421, 0.741], ["Ti", 0.9492, 0.3163, 0.6765], ["O", 0.1502, 0.3141, 0.9609], ["O", 0.2301, 0.8042, 0.8022], ["O", 0.2584, 0.3902, 0.7521], ["O", 0.8246, 0.6304, 0.6471], ["O", 0.4303, 0.9488, 0.745], ["Ti", 0.283, 0.2494, 0.7656], ["O", 0.2469, 0.8059, 0.9075], ["O", 0.2609, 0.6867, 0.7508], ["O", 0.0435, 0.2107, 0.6928], ["Ti", 0.8357, 0.909, 0.9332], ["O", 0.9545, 0.6096, 0.6953], ["O", 0.8292, 0.6324, 0.9604], ["Ti", 0.3827, 0.8388, 0.9386], ["O", 0.5871, 0.7941, 0.7413], ["O", 0.6968, 0.7162, 0.9173], ["Nb", 0.4648, 0.1395, 0.7356], ["O", 0.463, 0.165, 0.6965], ["O", 0.1451, 0.0187, 0.6972], ["Ti", 0.2187, 0.3503, 0.8264], ["O", 0.0944, 0.2838, 0.8605], ["O", 0.4091, 0.5565, 0.9084], ["O", 0.1934, 0.0299, 0.9186], ["O", 0.2323, 0.5142, 0.8121], ["O", 0.4738, 0.9875, 0.9605], ["Ti", 0.0878, 0.962, 0.7324], ["O", 0.8337, 0.0082, 0.902], ["O", 0.0309, 0.0442, 0.6458], ["O", 0.5134, 0.8312, 0.9174]]}, "definitions": "The barrier for holes is the channel's valence edge less the insulator's, and that for electrons is the insulator's conduction edge less the channel's. By our own rule, the glass's valence edge passes over one filled level for every 20 anions, which in oxides usually puts it 0.2 to 0.7 eV under the highest, and with nitrogen can put it further. Its conduction edge passes over up to as many empty levels that are spread over fewer than ten atoms.", "run_times": ["r²SCAN and HSE06 on the channel's crystal (4 atoms): 11 s on 16 vCPUs (Intel Xeon).", "melt, quench and vibrations of the glass with PET-MAD, 6 runs (93 atoms): 1,350 to 1,424 s each on 4 vCPUs (AMD EPYC).", "r²SCAN relaxation of the glass in the DFT code, 6 runs (93 atoms): 85 to 488 s each on 16 vCPUs (AMD EPYC, Intel Xeon).", "levels of the glass in the DFT code, once with HSE06 and twice with dielectric-dependent PBE0, 6 runs (93 atoms): 209 to 400 s each on 16 vCPUs (AMD EPYC, Intel Xeon).", "melt and quench of the insulator on the channel with PET-MAD, 10 runs (270 atoms): 705 to 1,493 s each on 16 vCPUs (AMD EPYC, Intel Xeon).", "r²SCAN relaxation of the stack in the DFT code, 10 runs (360 atoms): 375 to 621 s each on 16 vCPUs (AMD EPYC, Intel Xeon)."]}